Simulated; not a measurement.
{"material": "amorphous SiO₂/largely crystalline HfO₂ with an oxide layer of 50% P and 50% Y", "family": "dipole layers between amorphous silica and largely crystalline hafnia", "design": {"dopant": "P", "codopant": "Y", "share": 50}, "added_cations_1e14_per_cm2": {"P": 3.63, "Y": 3.63}, "method": "Learned potentials made this structure. NEP89 quenched the two films, and PET-MAD relaxed them, and then, with every mass set to 25 u, melted the middle of the stack at 5000 K, held it at 3200 K for 4.5 ps, cooled it to 1400 K in 9 ps and then to 100 K, and relaxed it. r²SCAN at 500 eV (PAW, Γ point, dipole correction) then relaxed it for up to 12 steps, towards 0.12 eV/Å. Atoms tagged 0 stayed where the potentials put them, and those tagged 2 moved as one body. A threshold shift is the vacuum step of a blank, which is the same stack with a layer of HfO₂, less this stack's. In trials with P alone, no chain of bonds joined the silica to the hafnia in 3 of 16 cells. The shift of such a cell is that of two separate faces with the oxide between them, and not of a bonded gate stack.", "check_against_measurements": "This method missed its check: for six elements, differences between mean shifts were 0.32 V off, where 0.25 was allowed and predicting no change gives 0.44. That supports a large change's direction, and not its size. The other quantities are unchecked. No measured shift was compared for P. Measured with Y alone, in other stacks: −0.14 V for 0.1 nm of its oxide, and −0.22 V for 0.7 nm (Zheng et al., IEEE Transactions on Electron Devices, 2022).", "limits": "There is no silicon channel, gate metal or fixed charge, and the layer was put at the interface by hand. The potentials have no explicit long-range electrostatics. PET-MAD's energies favour large dipoles more than r²SCAN's do, so it probably exaggerates differences between layers. The slab's free faces can set its gap.", "note": "This is one small glass. Its step scatters by about 0.8 V from glass to glass, so only the mean of many is a prediction. A state's shares are as the DFT code divides it among the atoms, and another division would give other shares.", "caution": "Some of these results are doubtful; see the notes after them.", "zero_of_the_shifts": "The blank only adds HfO₂ to HfO₂, which should shift nothing, yet its vacuum step lies 0.26 ± 0.05 V from that of the stack with no layer, for an unknown cause. So the zero of these shifts is unsure by about that much, and those from the blank were mostly more negative than the measured ones.", "threshold_shift_of_all_cells_V": {"mean": -0.352, "standard_error": 0.103, "cells": 126, "mean_from_the_stack_with_no_layer": -0.091}, "r2SCAN": {"vacuum_step_hafnia_less_silica_eV": -1.944, "slab_gap_eV": 3.758, "highest_filled_state_shares": {"Si": 0.03, "O": 0.95, "Hf": 0.0, "P": 0.0, "Y": 0.02}, "lowest_empty_state_shares": {"Si": 0.0, "O": 0.4, "Hf": 0.59, "P": 0.0, "Y": 0.0}, "threshold_shift_V": 0.166, "largest_force_left_eV_per_angstrom": 0.079, "dopants": {"P": {"effective_coordination_number": 3.93, "oxygen_bond_angstrom": 1.539, "share_of_its_oxygens_on_Si": 0.12, "share_of_its_oxygens_on_Hf": 0.38}, "Y": {"effective_coordination_number": 5.01, "oxygen_bond_angstrom": 2.274, "share_of_its_oxygens_on_Si": 0.3, "share_of_its_oxygens_on_Hf": 0.3}}, "Si_O_Si_bridges": 43, "oxygens_on_one_Si": 10, "O_O_bonds": 0}, "structure_from_the_learned_potentials": {"cell_angstrom": [10.5, 10.5, 30.0], "elements": "Si O O Si O O O O O O O O O O Si O O O O Si O Si O Si O O O Si O O Si O Si Si O O O O O Si O O Si Si Si Si Si O O O O O O Si Si O O O Si Si Si Si O O O O O O Si Si O O O O O Hf O O Hf Hf O O O Hf Hf O Hf O Hf O O Hf O O O O O O O O O O Hf Hf O Hf O Hf Hf Hf O O Hf O O O O O O O O Hf O O O O O O Hf O O Hf O Hf Hf O Hf O Hf Hf Hf O O O O O O O O P O Y O O O O O O O O O P O P Y Y Y P", "tags": "011000001100101101111111010100100110011011101011111001101100001100000110122221121212221222111222221221211121111121112211121121211222111122212122111111111111111111111111", "positions_angstrom": [[5.218, 5.362, 8.023], [1.952, 6.362, 11.041], [8.57, 3.686, 9.447], [4.324, 3.213, 6.134], [1.137, 1.319, 5.95], [6.629, 0.207, 6.152], [0.399, 10.289, 8.104], [4.559, 6.758, 7.464], [0.662, 4.336, 9.52], [2.9, 2.926, 10.169], [2.836, 3.386, 5.492], [2.194, 7.564, 6.68], [0.68, 8.286, 10.15], [7.838, 1.337, 8.269], [1.482, 2.97, 9.383], [9.675, 6.185, 10.036], [4.456, 1.588, 6.262], [9.046, 9.499, 9.655], [6.709, 6.958, 11.334], [9.31, 9.883, 16.917], [5.356, 5.472, 9.614], [4.415, 9.841, 9.453], [3.642, 0.352, 10.428], [6.077, 2.749, 11.768], [0.028, 6.51, 5.531], [10.211, 0.166, 11.944], [10.154, 7.907, 7.685], [0.365, 6.883, 10.962], [5.563, 3.87, 5.258], [4.366, 4.037, 7.556], [0.467, 1.622, 11.737], [4.326, 9.26, 6.311], [7.028, 4.199, 5.96], [9.679, 4.847, 9.136], [10.37, 6.676, 12.458], [3.38, 8.829, 8.676], [7.637, 2.713, 6.168], [5.542, 9.035, 10.286], [4.499, 2.289, 12.075], [1.472, 2.885, 6.228], [4.367, 6.008, 12.064], [7.774, 9.421, 11.809], [6.456, 8.546, 11.524], [0.607, 7.782, 6.361], [2.861, 6.58, 12.35], [0.201, 0.11, 6.482], [8.889, 10.318, 11.05], [6.307, 4.361, 11.833], [8.451, 0.687, 16.652], [6.729, 1.949, 12.983], [5.616, 8.778, 12.89], [1.792, 2.91, 7.82], [9.182, 0.542, 6.171], [5.699, 5.695, 11.178], [7.822, 2.246, 9.591], [9.522, 5.233, 7.581], [6.317, 2.45, 10.178], [0.594, 1.811, 10.085], [10.381, 8.952, 8.917], [7.81, 1.194, 6.668], [5.103, 0.162, 6.704], [3.623, 8.076, 7.25], [8.447, 1.334, 10.743], [10.435, 2.962, 12.432], [5.194, 0.178, 8.312], [0.514, 9.245, 5.647], [6.644, 5.122, 7.255], [0.252, 3.848, 5.755], [9.777, 5.136, 5.994], [3.256, 1.718, 11.199], [2.338, 5.775, 13.648], [8.309, 4.967, 5.272], [0.382, 1.651, 20.449], [5.445, 8.487, 22.918], [5.446, 5.768, 22.733], [1.948, 7.022, 24.315], [1.947, 5.768, 22.733], [3.094, 3.6, 16.741], [7.565, 9.338, 19.284], [5.443, 1.767, 24.306], [6.997, 9.586, 21.128], [3.693, 0.474, 24.671], [3.838, 9.917, 20.826], [7.194, 9.604, 23.204], [0.195, 4.359, 23.221], [1.942, 3.242, 22.924], [4.227, 8.828, 18.947], [7.192, 2.914, 24.741], [8.942, 1.767, 24.309], [8.945, 3.245, 22.928], [8.344, 8.529, 16.787], [2.078, 10.378, 17.068], [6.864, 2.432, 21.195], [7.194, 8.168, 24.737], [1.938, 0.518, 22.72], [8.949, 5.773, 22.739], [8.942, 0.52, 22.72], [1.947, 8.489, 22.917], [2.312, 1.44, 15.772], [0.193, 2.913, 24.742], [5.443, 0.516, 22.719], [5.674, 3.824, 18.581], [3.695, 4.357, 23.213], [1.886, 0.428, 20.462], [0.13, 4.26, 21.104], [5.578, 3.941, 20.551], [3.696, 8.17, 24.736], [1.806, 5.243, 20.664], [4.193, 2.485, 18.011], [9.003, 5.447, 20.184], [6.09, 7.818, 18.594], [3.69, 4.545, 21.068], [5.446, 7.02, 24.316], [5.665, 10.291, 18.912], [1.855, 9.485, 18.984], [4.442, 2.159, 20.106], [7.192, 0.472, 24.676], [3.698, 5.725, 24.688], [1.034, 3.635, 15.254], [9.529, 9.775, 18.567], [7.848, 0.909, 19.555], [3.696, 9.605, 23.2], [7.223, 5.014, 20.999], [0.367, 6.624, 20.486], [7.196, 5.725, 24.694], [3.136, 7.004, 19.242], [8.946, 8.491, 22.926], [0.456, 9.55, 21.067], [8.992, 2.071, 20.785], [5.445, 3.241, 22.922], [0.203, 5.726, 24.696], [1.942, 1.767, 24.308], [8.779, 3.44, 19.427], [5.768, 0.766, 20.705], [7.447, 6.889, 17.413], [8.623, 5.648, 18.228], [0.197, 9.607, 23.202], [0.19, 0.472, 24.677], [8.948, 7.024, 24.322], [0.17, 8.326, 19.496], [7.195, 4.359, 23.218], [2.592, 1.26, 18.5], [3.693, 2.914, 24.737], [0.2, 8.17, 24.735], [4.081, 10.11, 14.217], [3.681, 9.276, 17.151], [7.881, 3.676, 16.088], [6.696, 5.918, 15.853], [0.308, 9.809, 16.338], [2.283, 6.388, 18.039], [1.866, 5.018, 18.654], [10.489, 4.779, 13.534], [8.649, 7.673, 19.724], [1.031, 7.256, 17.861], [2.037, 1.397, 12.203], [5.44, 1.775, 16.711], [3.389, 3.196, 14.392], [3.151, 8.208, 12.717], [8.298, 5.036, 14.082], [5.888, 4.06, 14.6], [4.48, 7.608, 14.733], [7.25, 4.62, 15.084], [3.126, 6.272, 16.809], [2.348, 2.96, 15.503], [4.078, 5.464, 15.005], [7.564, 2.345, 17.685], [5.128, 1.692, 14.401], [4.293, 8.7, 13.707]]}, "structure_after_r2SCAN": {"cell_angstrom": [10.5, 10.5, 30.0], "elements": "Si O O Si O O O O O O O O O O Si O O O O Si O Si O Si O O O Si O O Si O Si Si O O O O O Si O O Si Si Si Si Si O O O O O O Si Si O O O Si Si Si Si O O O O O O Si Si O O O O O Hf O O Hf Hf O O O Hf Hf O Hf O Hf O O Hf O O O O O O O O O O Hf Hf O Hf O Hf Hf Hf O O Hf O O O O O O O O Hf O O O O O O Hf O O Hf O Hf Hf O Hf O Hf Hf Hf O O O O O O O O P O Y O O O O O O O O O P O P Y Y Y P", "tags": "011000001100101101111111010100100110011011101011111001101100001100000110122221121212221222111222221221211121111121112211121121211222111122212122111111111111111111111111", "positions_angstrom": [[5.218, 5.362, 8.023], [1.882, 6.324, 11.042], [8.524, 3.681, 9.455], [4.324, 3.213, 6.134], [1.137, 1.319, 5.95], [6.629, 0.207, 6.152], [0.399, 10.289, 8.104], [4.559, 6.758, 7.464], [0.617, 4.305, 9.531], [2.862, 2.922, 10.183], [2.836, 3.386, 5.492], [2.194, 7.564, 6.68], [0.658, 8.273, 10.158], [7.838, 1.337, 8.269], [1.455, 2.952, 9.378], [9.633, 6.172, 10.026], [4.456, 1.588, 6.262], [9.032, 9.483, 9.653], [6.663, 6.936, 11.374], [9.064, 9.813, 17.015], [5.355, 5.46, 9.613], [4.41, 9.842, 9.451], [3.634, 0.351, 10.428], [6.028, 2.726, 11.787], [0.028, 6.51, 5.531], [10.178, 0.129, 11.937], [10.154, 7.907, 7.685], [0.31, 6.869, 10.957], [5.563, 3.87, 5.258], [4.366, 4.037, 7.556], [0.429, 1.585, 11.715], [4.326, 9.26, 6.311], [7.028, 4.199, 5.96], [9.644, 4.83, 9.134], [10.291, 6.658, 12.449], [3.38, 8.829, 8.676], [7.637, 2.713, 6.168], [5.512, 9.02, 10.302], [4.447, 2.28, 12.094], [1.472, 2.885, 6.228], [4.302, 5.975, 12.025], [7.727, 9.403, 11.812], [6.405, 8.525, 11.548], [0.607, 7.782, 6.361], [2.807, 6.544, 12.335], [0.201, 0.11, 6.482], [8.851, 10.292, 11.049], [6.261, 4.338, 11.839], [8.207, 0.624, 16.773], [6.66, 1.93, 13.02], [5.551, 8.753, 12.915], [1.792, 2.91, 7.82], [9.182, 0.542, 6.171], [5.657, 5.673, 11.184], [7.79, 2.23, 9.599], [9.522, 5.233, 7.581], [6.287, 2.409, 10.203], [0.573, 1.776, 10.066], [10.381, 8.952, 8.917], [7.81, 1.194, 6.668], [5.103, 0.162, 6.704], [3.623, 8.076, 7.25], [8.424, 1.314, 10.748], [10.38, 2.925, 12.402], [5.194, 0.178, 8.312], [0.514, 9.245, 5.647], [6.644, 5.122, 7.255], [0.252, 3.848, 5.755], [9.777, 5.136, 5.994], [3.218, 1.706, 11.2], [2.278, 5.752, 13.641], [8.309, 4.967, 5.272], [0.145, 1.553, 20.557], [5.225, 8.421, 23.0], [5.226, 5.702, 22.815], [1.728, 6.957, 24.397], [1.727, 5.703, 22.815], [2.889, 3.576, 16.727], [7.335, 9.231, 19.364], [5.223, 1.701, 24.389], [6.78, 9.509, 21.214], [3.473, 0.408, 24.753], [3.605, 9.865, 20.897], [6.974, 9.539, 23.286], [-0.025, 4.294, 23.303], [1.722, 3.176, 23.007], [3.99, 8.765, 18.992], [6.972, 2.849, 24.823], [8.722, 1.701, 24.391], [8.725, 3.18, 23.01], [8.091, 8.46, 16.904], [1.85, 10.346, 17.123], [6.637, 2.337, 21.288], [6.974, 8.103, 24.819], [1.718, 0.453, 22.802], [8.729, 5.708, 22.822], [8.722, 0.454, 22.802], [1.727, 8.423, 22.999], [2.03, 1.409, 15.829], [-0.027, 2.848, 24.824], [5.223, 0.45, 22.801], [5.423, 3.813, 18.664], [3.475, 4.291, 23.296], [1.656, 0.344, 20.525], [-0.082, 4.185, 21.188], [5.348, 3.851, 20.637], [3.476, 8.105, 24.818], [1.583, 5.165, 20.747], [3.954, 2.484, 18.054], [8.757, 5.387, 20.264], [5.831, 7.717, 18.661], [3.461, 4.445, 21.162], [5.226, 6.955, 24.398], [5.451, 10.186, 18.989], [1.62, 9.431, 19.024], [4.257, 2.086, 20.143], [6.972, 0.407, 24.758], [3.478, 5.66, 24.77], [0.873, 3.629, 15.209], [9.293, 9.687, 18.666], [7.613, 0.828, 19.636], [3.476, 9.54, 23.282], [7.009, 4.901, 21.106], [0.144, 6.534, 20.534], [6.976, 5.66, 24.776], [2.894, 6.949, 19.372], [8.726, 8.426, 23.008], [0.262, 9.441, 21.139], [8.747, 1.978, 20.868], [5.225, 3.176, 23.004], [-0.017, 5.661, 24.779], [1.722, 1.701, 24.39], [8.564, 3.365, 19.523], [5.541, 0.676, 20.775], [7.155, 6.809, 17.446], [8.279, 5.57, 18.317], [-0.023, 9.542, 23.284], [-0.03, 0.407, 24.759], [8.728, 6.958, 24.404], [-0.039, 8.241, 19.554], [6.975, 4.294, 23.301], [2.373, 1.219, 18.564], [3.473, 2.849, 24.819], [-0.02, 8.104, 24.818], [3.981, 10.073, 14.213], [3.458, 9.245, 17.206], [7.619, 3.596, 16.119], [6.486, 5.856, 15.84], [0.067, 9.744, 16.451], [2.107, 6.306, 18.138], [1.723, 4.918, 18.734], [10.329, 4.742, 13.493], [8.434, 7.582, 19.841], [0.834, 7.134, 17.933], [1.993, 1.362, 12.188], [5.203, 1.761, 16.786], [3.224, 3.08, 14.406], [3.089, 8.177, 12.696], [8.134, 4.954, 14.119], [5.694, 4.013, 14.574], [4.362, 7.571, 14.741], [7.054, 4.551, 15.088], [3.01, 6.235, 16.944], [2.156, 2.909, 15.492], [3.905, 5.428, 15.067], [7.347, 2.319, 17.771], [5.03, 1.66, 14.4], [4.21, 8.666, 13.705]]}, "notes_on_the_results": {"known_limit": "The melt's height was fixed by an assumed volume for each oxide, mostly near its crystal's, so the added thickness largely repeats that input, and says little about which volumes suit a glass. Also, the blank's own HfO₂ opens about two Si–O–Si bridges a cell, and leaves about four more oxygens on one Si, so a gain in bridges against the blank needn't mean that a layer makes any. "}, "run_times": ["melt and quench of 2 cells with the learned potential PET-MAD, 64 runs (168 atoms): 2,067 to 4,628 s each on 4 vCPUs (AMD EPYC, Intel Xeon).", "r²SCAN relaxation, 128 runs (168 atoms): 126 to 1,154 s each on 16 vCPUs (AMD EPYC, Intel Xeon).", "HSE06 single point, 4 runs (168 atoms): 426 to 1,003 s each on 16 vCPUs (AMD EPYC, Intel Xeon)."]}